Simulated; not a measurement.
{"formula": "MgS", "space_group": "Fm-3m", "property": "relaxed structure and ground state", "method": {"name": "MS2", "program": "VASP 6.6.1", "in_general": "The crystal is relaxed with density functional theory in VASP, a plane-wave PAW code, using MS2, a meta-GGA functional, with spin. DFT starts from a learned potential's guess (PET-MAD or PET-OMat) where that lies near the starting structure, and from the starting structure too where the guess goes far. A few collinear magnetic orders are tried wherever a moment survives, and the relaxation keeps the starting symmetry unless such an order lowers it. All this is at 0 K, for perfectly ordered crystals, without zero-point energy, spin–orbit coupling, a Hubbard U or long-range dispersion forces. VASP gives the energies, forces and stresses, and our own optimiser moves the atoms and the cell, with the stress corrected for the finite cutoff. In our tests, runs on one structure settled in states up to 0.17 eV per atom apart, and volumes were up to 8% too small."}, "values": {"volume_Å3_per_atom": 17.39, "density_g_per_cm3": 2.69, "formation_energy_eV_per_atom": -1.602, "band_gap_eV": 3.37, "least_direct_gap_eV": 4.69, "magnetic_order": "none"}, "structure": {"cell": {"a": 5.182}, "sites": [["Mg", "4a", 0, 0, 0], ["S", "4b", 0.5, 0.5, 0.5]], "relaxed_in": "MS2", "starting_structure": "a measured one from the Crystallography Open Database", "before_relaxation": {"space_group": "Fm-3m", "cell": {"a": 5.203}, "sites": [["Mg", "4a", 0, 0, 0], ["S", "4b", 0.5, 0.5, 0.5]]}}, "measured": ["Measured at an unlisted temperature: a = 5.203 Å (Wyckoff, Crystal Structures, volume 1, 1963; COD 9008672). The relaxed volume is 1.2% smaller."], "notes_on_the_results": {"notes": ["Relaxed MgS: space group Fm-3m, 2 atoms in the primitive cell, 17.39 Å³ per atom, 2.69 g/cm³", "Neighbours: Mg has 6 S at 2.59 Å [MgS₆ octahedron]. S has 6 Mg at 2.59 Å. The shortest Mg–Mg distance is 3.66 Å.", "Formation energy: −1.602 eV per atom, from hcp Mg (space group P6_3/mmc) and orthorhombic S₈ (space group Fddd).", "Magnetism: no moments survive from a start with parallel spins.", "Band gap (MS2): 3.37 eV, indirect, from Γ to X. The least direct gap is 4.69 eV, at Γ."]}, "run_times": {"this_calculation": ["VASP, MS2 single point, 2 runs (2 atoms): 12 s (5×5×5 k-mesh, spin-polarised, light settings) and 17 s (8×8×8 k-mesh) on 4 vCPUs (AMD EPYC).", "The learned potential PET-OMat, finite-difference Hessian to precondition DFT's relaxation (2 atoms): 9 s on 4 vCPUs (AMD EPYC).", "VASP, MS2 relaxation (2 atoms, 5×5×5 k-mesh, 3 steps): 32 s on 4 vCPUs (AMD EPYC).", "VASP, MS2 single point with band energies (2 atoms, 7×7×7 k-mesh, bands at 125 k-points): 80 s on 4 vCPUs (AMD EPYC).", "Together these used 10 vCPU-minutes."]}}